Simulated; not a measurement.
{"formula": "ZnO0.979Te0.021", "space_group": "P6_3mc", "property": "random alloy", "of": {"alloy": "ZnO1-xTex", "x": 0.021}, "method": {"name": "r²SCAN on a special quasirandom cell of 96 atoms, at 0 K and without the entropy of mixing; the gap is HSE06's without spin–orbit coupling, self-consistent on one k-point, plus what a dense mesh adds in the end members, and with degenerate band edges averaged", "program": "The DFT code, and icet 4.0 for the arrangement", "known_error": "In our tests on 31 oxides and halides of Zn, Cd, Ga, In, Ge, Sn or Sb, HSE06's gap was nearly always narrower than the measured one, by 0.55 eV on average."}, "notes": ["In our tests two codes' mixing energies differed by up to 1.3 meV per atom, which here would be 0.13 eV in the interaction parameter.", "The cell holds a single Te atom, so it shows an isolated impurity and no clusters.", "The distances are means over each shared site's 4 nearest atoms.", "The formation energy is relative to hcp Zn, O₂ molecules and trigonal Te.", "Our list of phases has no other structure of this formula, so none was compared."], "caution": "Some of these results are doubtful; see the notes after them.", "structure": {"cell": {"a": 3.255, "c": 5.247}, "sites": [["Zn", "2b", "1/3", "2/3", 0], [{"O": 0.979, "Te": 0.021}, "2b", "1/3", "2/3", 0.3795]], "relaxed_in": "r²SCAN", "starting_structure": "one between the relaxed ZnO and ZnTe, both begun in the structure of ZnO, which is a measured one from the Crystallography Open Database"}, "values": {"band_gap_eV": 1.82, "band_gap_with_spin_orbit_eV": 1.71, "gap_type": null, "bowing_at_this_x_eV": null, "end_members_gaps_in_this_structure_eV": {"ZnO": 2.53, "ZnTe": 2.26}, "mixing_energy_meV_per_atom": 26.0, "interaction_parameter_eV_per_shared_site": 2.544, "formation_energy_eV_per_atom": -1.588, "density_g_per_cm3": 5.77, "volume_Å3_per_atom": 12.04, "volume_above_vegards_law_percent": -0.2, "mean_nearest_neighbour_distances_Å": {"Zn–O": 1.98, "Zn–Te": 2.48}}, "ground_state": {"method": "r²SCAN", "program": "dft", "energy_above_hull_meV_per_atom": 26}, "notes_on_the_results": {"notes": ["The valence top has only 11% of its weight at Γ. So the gap is neither direct nor indirect, and may be that of an impurity level within ZnO's gap.", "The gap with spin–orbit coupling is HSE06's, less the 0.11 eV that the coupling takes from r²SCAN's gap in this cell.", "The bowing has no value, since a band edge is unlike the end members'. Taken as they stand, the gaps would give 34.64 eV.", "The structure is the supercell's average, in ZnO's symmetry, and the atoms lie up to 0.57 Å from its sites. A learned potential took the relaxation's first steps, and DFT finished it."]}, "run_times": {"this_property": ["r²SCAN single point, 6 runs (4 atoms): from 5 s (1,008 k-points) to 11 s (192 k-points) on 4 vCPUs, summing to 49 s.", "r²SCAN relaxation, 2 runs (4 atoms, 4 steps): 5 s (245 k-points) and 9 s (108 k-points) on 4 vCPUs.", "r²SCAN relaxation (96 atoms, 2×2×2 k-mesh, 4 steps): 51 s on 16 vCPUs (AMD EPYC).", "r²SCAN single point with band energies, 7 runs: from 4 s (4 atoms, 245 k-points, bands at 3 k-points) to 42 s (96 atoms, 1 k-point, bands at 1 k-point) on 4 vCPUs, summing to 77 s.", "The learned potential PET-MAD, first guess at the structure, which DFT may not use (4 atoms): 13 s on 4 vCPUs (AMD EPYC).", "The learned potential PET-MAD, relaxations of the shaken end members, with the choice of their supercell (96 atoms): 50 s on 4 vCPUs (AMD EPYC).", "HSE06 single point with band energies, 4 runs (4 atoms, bands at 2 k-points): from 9 s to 17 s (both of those: 24 k-points) on 16 vCPUs (AMD EPYC), summing to 59 s.", "icet and the learned potential PET-MAD, search for a special quasirandom structure, and its relaxation to start DFT from (96 atoms): 53 s on 4 vCPUs (AMD EPYC).", "r²SCAN+SOC single point with band energies, 2 runs (4 atoms, 24 k-points, bands at 2 k-points): 7 to 11 s each on 4 vCPUs (AMD EPYC).", "r²SCAN+SOC single point with band energies (96 atoms, 1 k-point, bands at 1 k-point): 58 s on 16 vCPUs (AMD EPYC).", "HSE06 single point with unfolded bands (96 atoms, 1 k-point, bands at 1 k-point): 7.0 min on 16 vCPUs (AMD EPYC).", "Together these used 2.9 vCPU-hours.", "Its runs, timed or not, include those on its pure end members."]}}